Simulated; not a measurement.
{"formula": "CsY(SeO3)2", "space_group": "Pa-3", "property": "large polarons", "method": {"name": "r²SCAN, by Fröhlich's model and Feynman's solution of it, from the band masses, the Born charges and the vibrations at Γ", "program": "dft", "known_error": "In our tests on six simple semiconductors and halides, the electrons' coupling lay within 20% of the value that follows from measurements in five (listed by Devreese, arXiv:cond-mat/0004497) and was half of it in CuCl (whose measured phonon we took from memory), and holes, edges of d or f bands and compounds of Pb, Bi or Po weren't tested."}, "notes": ["Spin–orbit coupling is left out. Where an edge is made of the levels of Se, other than s levels, it can change that carrier's mass severalfold, and the other values change with the mass.", "Masses are in electron masses, at the polar phonons' energy from each band edge, and α is the Fröhlich coupling. The model leaves out short-range forces, which can trap a carrier whatever its α.", "The remaining notes are on the crystal's structure and ground state.", "The gap in r²SCAN is typically 20 to 30% too narrow, by our tests."], "values": {"electron_frohlich_coupling": 3.68, "electron_polaron_binding_meV": 179, "electron_polaron_mass_m_e": 2.3, "hole_frohlich_coupling": 4.56, "hole_polaron_binding_meV": 225, "hole_polaron_mass_m_e": 4.6, "mean_longitudinal_polar_phonon_meV": 46}, "structure": {"cell": {"a": 8.857}, "sites": [["Cs", "4a", 0, 0, 0], ["Y", "4b", 0.5, 0.5, 0.5], ["Se", "8c", 0.2379, 0.2379, 0.2379], ["O", "24d", 0.0821, 0.1796, 0.6614]], "relaxed_in": "r²SCAN", "starting_structure": "a measured one from the Crystallography Open Database"}, "ground_state": {"method": "r²SCAN", "program": "dft", "energy_above_hull_meV_per_atom": 0, "magnetic_order": "none"}, "notes_on_the_results": {"notes": ["ε∞ is 3.20 and ε₀ is 9.20, and 1/ε∞ − 1/ε₀, as a mean over directions, is 0.204. The longitudinal polar modes that screen most lie between 12 and 106 meV. One mean stands for them only roughly.", "Electrons, at Γ: the conductivity mass is 1.0, and α uses ⟨√m⟩² = 0.96, over 3 bands. Summed over the polar modes, α is 3.68, and with a mean phonon of 46 meV the length √(ħ/2mω) is 9.3 Å. The polaron is bound by 179 meV, and its mass is 2.3. The bands' mixing, which is left out, would make the polaron heavier.", "Holes, at Γ: the conductivity mass is 1.5, and α uses ⟨√m⟩² = 1.5. Summed over the polar modes, α is 4.56, and with a mean phonon of 46 meV the length √(ħ/2mω) is 7.5 Å. The polaron is bound by 225 meV, and its mass is 4.6."]}, "run_times": {"this_property": ["r²SCAN DFPT Γ-point phonons, permittivity and Born charges with their ground state (40 atoms, 3×3×3 k-mesh, further k-points of its own for the field's response): 1.8 min on 16 vCPUs (AMD EPYC).", "r²SCAN single point with band energies (40 atoms, 3×3×3 k-mesh, bands at 56 k-points): 56 s on 16 vCPUs (AMD EPYC).", "Together these used 44 vCPU-minutes."]}}